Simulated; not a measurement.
{"formula": "Ca3B2N4", "space_group": "Pnnm", "property": "point defect", "of": {"defect": "O on N's site", "site": ["N", "4g", 0.4392, 0.728, 0]}, "method": {"name": "HSE06 supercell at one k-point, with the atoms held where r²SCAN left them after a search in PBEsol, and corrected for its size", "program": "VASP 6.6.1, with our DFT code for the band gap and the permittivities, and pydefect 0.10.1 for the correction"}, "notes": ["Only the nearest neighbours are listed, so longer bonds may be left out.", "The remaining notes are on the crystal's structure and ground state.", "The gap in r²SCAN is typically 20 to 30% too narrow, by our tests."], "caution": "Some of these results are doubtful; see the notes after them.", "values": {"host_band_gap_eV": 3.57, "stable_charges": null, "transition_levels": [{"charges": "+1/-1", "above_valence_band_eV": null, "below_conduction_band_eV": null}]}, "structure": {"cell": {"a": 7.354, "b": 10.429, "c": 10.191}, "sites": [["Ca", "2a", 0, 0, 0], ["Ca", "2b", 0, 0, 0.5], ["Ca", "2c", 0, 0.5, 0], ["Ca", "4g", 0.2471, 0.2416, 0], ["Ca", "8h", 0.0096, 0.7394, 0.2536], ["B", "4g", 0.259, 0.7399, 0], ["B", "8h", 0.238, 0.0043, 0.2553], ["N", "4g", 0.0773, 0.7457, 0], ["N", "4g", 0.4392, 0.728, 0], ["N", "8h", 0.2067, 0.1031, 0.1762], ["N", "8h", 0.2337, 0.4082, 0.1602]], "relaxed_in": "r²SCAN", "starting_structure": "a calculated one from the Alexandria database"}, "ground_state": {"method": "r²SCAN", "program": "our DFT code", "energy_above_hull_meV_per_atom": 0, "magnetic_order": "none"}, "notes_on_the_results": {"notes": ["Charges from +1 to −1 were calculated, in a supercell of 108 atoms whose images lie 12.6 Å apart. There, at one mean-value k-point, away from Γ, VASP relaxed twelve defect structures with PBEsol, and then, with r²SCAN, the best at each charge that the defect held. A relaxation stops, often at its first step in the second functional, once it is predicted to gain under 4 meV more in the first or 8 meV in the second, and that gain is counted. One that runs out of steps may have up to 50 meV left. The size correction (after Kumagai and Oba) uses a static permittivity of 13.5 to 14.4 by axis. Of three sites it is on the one that is lowest at a charge of +1, by 0.09 and 0.13 eV in PBEsol. Its other charges were started only there, and on another site its levels may differ. Of the four sites that N has, only three were calculated.", "VASP then ran HSE06 on four of the defect's structures and on the perfect cell, with the atoms held. Those are the states that were stable in r²SCAN or might become so, and the hybrid hasn't tested any other charge. The valence-band top is the perfect cell's highest level, moved by r²SCAN's step from its k-point to the true top, and the gap of 3.6 eV is HSE06's by our DFT code.", "As the Fermi level rises through the gap, the defect's charge seems to go from +1 to −1. (+1/−1) isn't settled: at a charge of 0, the study in r²SCAN, with self-interaction taken out, traps its electron, and the hybrid binds it less than that study does, and by under 0.6 eV if at all, on a structure from that study. Whatever that state's energy, the charges +1 and −1 cross 3.21 eV above the valence-band top and 0.36 eV below the conduction-band bottom, so the donor level is at least that deep. The charge of −1 may not be stable at all, since the state at a charge of 0 may lie lower.", "Counting from the valence-band top, the study from r²SCAN's energies, in the same gap, has (+1/0) at 2.66 eV. That study's energy at a charge of 0 isn't plain r²SCAN's, whose self-interaction tends to spread a carrier. The trapped electron's energy is taken from its orbital, as calculated in the same structure without that carrier. Not all of that study's levels are settled.", "At a charge of +1, it has 1 B at 1.30 Å, where N had 1 B at 1.33 Å. At a charge of −1, it has 1 B at 1.43 Å, where N had 1 B at 1.33 Å.", "With self-interaction taken out, the study in r²SCAN traps an electron 0.91 eV from the conduction-band bottom, at a charge of 0. Methods can differ by half an eV or more on such a carrier, even on one structure.", "These further numbers aren't settled. A state at a charge of 0 isn't counted, since a carrier is bound less than in r²SCAN with its self-interaction taken out. If it is counted, then by HSE06's own states, at +1, 0 and −1, the metastable (+1/0) lies 0.31 eV below the conduction-band bottom.", "No starting structure put a second electron into the first one's distortion, so a state with two may lie lower than any here, which would deepen its level or add one.", "HSE06 often makes so wide a gap too narrow, by a few tenths of an eV or, in the widest, by over 2 eV, so levels may lie further from one edge or both than is given, and one just inside the true gap may be missed.", "Another form of this crystal is 3 meV per atom lower, so this one may be unstable to a distortion that this supercell can't hold."], "on_the_method": {"known_error": "Twenty donors' levels were 0.13 eV from measured ones on average, but the eight deeper than 0.1 eV were 0.3 off and the worst 1.2."}}, "run_times": {"this_property": ["Our DFT code, r²SCAN single point (54 atoms, 3×3×3 k-mesh): 15 s on 16 vCPUs (AMD EPYC).", "Our DFT code, HSE06 single point (54 atoms, 3×3×3 k-mesh): 4.8 min on 32 vCPUs (AMD EPYC).", "Our DFT code, r²SCAN single point with band energies (54 atoms, 36 k-points, bands at 4 k-points): 28 s on 16 vCPUs (AMD EPYC).", "Our DFT code, r²SCAN DFPT Γ-point phonons, permittivity and Born charges with their ground state (54 atoms, 24 k-points, further k-points of its own for the field's response): 4.8 min on 16 vCPUs (AMD EPYC).", "pydefect, finite-size charge corrections, 19 runs: 2 to 5 s each on 4 vCPUs (AMD EPYC), summing to 51 s.", "Its runs, timed or not, include those on the perfect crystal, and the semilocal search for the defect's structures."]}}